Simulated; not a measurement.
{"formula": "KNaPdCl6", "space_group": "P312", "property": "band gap", "method": {"name": "HSE06, without phonons or spin–orbit coupling, but for the values that name the coupling", "program": "dft", "known_error": "We have no test on such crystals, and in our tests on nine compounds of Pd, Pt or Ir without moments, none an oxide, fluoride or chloride, HSE06 missed the measured gap by 0.3 eV on average, either way."}, "notes": ["If this gap lies between the filled and the empty d levels of Pd, excitations within that shell can absorb light far below it.", "HSE06's band edges were sought on its k-mesh, at points where the ground state's bands lie at or near their edges, and where its own levels pointed to a narrower gap. So a place that symmetry doesn't fix is usually taken from those bands, and is only rough.", "Coordinates of k are in the reciprocal axes of the conventional cell."], "values": {"band_gap_eV": 2.79, "gap_type": "indirect", "valence_top_at": "M", "conduction_bottom_at": "near k = (0.67, −0.33, 0.29)", "least_direct_gap_eV": 2.87, "least_direct_gap_at": "near k = (0.67, −0.33, 0.11)", "band_gap_with_spin_orbit_eV": 2.78}, "structure": {"cell": {"a": 6.687, "c": 6.433}, "sites": [["K", "1a", 0, 0, 0], ["Na", "1d", "1/3", "2/3", 0.5], ["Pd", "1f", "2/3", "1/3", 0.5], ["Cl", "6l", 0.3887, 0.0457, 0.7111]], "relaxed_in": "r²SCAN+rVV10", "starting_structure": "a calculated one from the Alexandria database"}, "ground_state": {"method": "r²SCAN+rVV10", "program": "dft", "energy_above_hull_meV_per_atom": 78, "band_gap_eV": 1.75, "magnetic_order": "none"}, "notes_on_the_results": {"notes": ["The gap with spin–orbit coupling is HSE06's, less the 0.01 eV that the coupling takes from the gap in r²SCAN on this structure."]}, "run_times": {"this_property": ["HSE06 single point with band energies (9 atoms, 4×4×4 k-mesh, bands at 5 k-points): 39 s on 16 vCPUs (Intel Xeon).", "r²SCAN single point, 2 runs (9 atoms): 11 s (4×4×4 k-mesh) and 18 s (192 k-points) on 4 vCPUs (Intel Xeon).", "r²SCAN single point with band energies, 2 runs (9 atoms, 4×4×4 k-mesh): 20 s (bands at 43 k-points) and 27 s (bands at 48 k-points) on 4 vCPUs (Intel Xeon).", "r²SCAN+SOC single point with band energies (9 atoms, 4×4×4 k-mesh, with a search for the band edges over many further k-points): 28 s on 16 vCPUs (Intel Xeon).", "Together these used 23 vCPU-minutes.", "Of these, the runs added for a study of the band edges with spin–orbit coupling (methods run: r²SCAN, r²SCAN+SOC) used 13 vCPU-minutes.", "A calculation may also rest on runs that weren't added for it."]}}